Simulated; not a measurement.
{"material": "amorphous Si₄₀Al₂₅Ge₂₂B₁₃ oxide", "family": "silicate glasses and oxynitrides", "design": {"base": "Si", "second": "Al", "second_percent": 25, "third": "Ge", "third_percent": 22, "fourth": "B", "fourth_percent": 13, "nitrogen": 0}, "nominal_atomic_percent": {"Al": 8.9, "B": 4.63, "Ge": 7.83, "O": 64.41, "Si": 14.23}, "method": "The learned potential PET-MAD-S 1.6 cooled 6 melts of about 102 atoms (starting temperature 4100 to 4400 K) at 110 to 120 K/ps, with its pressure corrected to DFT's, to 45% of their starting temperature, and then to 300 K in a few ps. r²SCAN+rVV10 then relaxed each glass's atoms and volume at 0 K. Springs kept the hot anions from pairing. So fast a quench leaves more disorder than a real glass has, and the composition may really crystallise or unmix. VASP then calculated the cells in r²SCAN+rVV10 at one k-point, without spin. A cell counts as relaxed if no force is over 0.15 eV/Å. A learned potential proposes how the ions follow a strain or a field, and directions in which it slides are pinned. That can leave one cell's modulus a fifth too high. The moduli are Voigt's averages, an upper bound. Neighbours are counted within 1.32 times the cation's usual distance to its three nearest anions, and their means are over the cations. The mean bond length averages each kind of bond's median. The formation energy is from the elements' crystals and molecules, whose runs had their own cutoff and k-meshes, with no correction. The electrons' responses are plain r²SCAN's. The spectrum is of independent electrons on a finer mesh, with the empty bands raised by HSE06's shift. Tauc's line is fitted where α is 30,000 to 200,000 per cm, and no gap is given where it ends well below the cells' lowest transitions. The index is at 633 nm, from ε∞ in a finite field, with that spectrum's dispersion.", "check_against_measurements": {"summary": "Against measurements on dense films and bulk glasses of oxides and oxynitrides, this method's mean error, and its root-mean-square error in a change, were: density 1% low and 5% (45 cases); Young's modulus 18% low and 21% (29 cases); index 1% high and 3% (34 cases); dielectric constant κ 3% low and 37% (76 cases); Tauc gap 13% low and 23% (31 cases, and 1 with no value). Over amorphous materials of all sorts, they were 1% high and 2% for 50 bond lengths, and 1% high and 13% for 53 coordination numbers. No formation energy or thermal conductivity was compared.", "properties": {"density": {"bar": "met", "least_change_taken_as_resolved": "12%"}, "Young's modulus": {"bar": "missed, with an error in a change of 21% (23% among films), against a bar of 11% and 64% for predicting no change", "least_change_taken_as_resolved": "26%"}, "refractive index": {"bar": "missed, with an error in a change of 4.1% among films, against a bar of 3.5% and 19% for predicting no change", "least_change_taken_as_resolved": "7%"}, "dielectric constant κ": {"bar": "missed, with an error in a change of 37% (45% among films), against a bar of 15% and 90% for predicting no change", "least_change_taken_as_resolved": "57%"}, "Tauc gap": {"bar": "missed, with an error in a change of 23%, against a bar of 9% and 39% for predicting no change", "least_change_taken_as_resolved": "26%"}, "mean bond length": {"bar": "missed, with an error in a change of 2.7% among films, against a bar of 2% and 22% for predicting no change", "least_change_taken_as_resolved": "4%"}, "mean coordination number": {"bar": "missed, with an error in a change of 13% (15% among films), against a bar of 10% and 69% for predicting no change", "least_change_taken_as_resolved": "17%"}}}, "caution": "Some of these results are doubtful; see the notes after them.", "density_g_per_cm3": {"mean": 2.678, "standard_error": 0.05, "cells": 6}, "youngs_modulus_gpa": {"mean": 60.625, "standard_error": 1.854, "cells": 6}, "refractive_index": {"mean": 1.546, "standard_error": 0.013, "cells": 4}, "static_dielectric_constant": {"mean": 5.063, "standard_error": 0.137, "cells": 4}, "tauc_gap_ev": {"mean": 5.394, "standard_error": 0.287, "cells": 4}, "mean_coordination": {"mean": 3.909, "standard_error": 0.027, "cells": 6}, "mean_bond_length_angstrom": {"mean": 1.661, "standard_error": 0.003, "cells": 6}, "formation_energy_ev_per_atom": {"mean": -2.632, "standard_error": 0.006, "cells": 6}, "reuss_lower_bound_on_youngs_modulus_gpa": 52.411, "neighbours": {"Al": {"O": {"number": 4.091, "median_distance_angstrom": 1.76}}, "B": {"O": {"number": 2.966, "median_distance_angstrom": 1.367}}, "Ge": {"O": {"number": 4.104, "median_distance_angstrom": 1.751}}, "O": {"Al": {"number": 0.568, "median_distance_angstrom": 1.76}, "B": {"number": 0.217, "median_distance_angstrom": 1.367}, "Ge": {"number": 0.497, "median_distance_angstrom": 1.751}, "Si": {"number": 0.879, "median_distance_angstrom": 1.62}}, "Si": {"O": {"number": 4.0, "median_distance_angstrom": 1.62}}}, "spectrum": {"note": "Near and below the gap it includes the defect states that so fast a quench leaves.", "photon_energy_ev": [4.4, 4.9, 5.4, 5.9, 6.4, 6.9, 7.4, 7.9, 8.4], "epsilon_2": [0.0, 0.003, 0.013, 0.061, 0.135, 0.24, 0.427, 0.575, 0.746]}, "notes_on_the_results": {"known_limit": "Over the 6 cells of amorphous Si₄₀Al₂₅Ge₂₂B₁₃ oxide, 2 of the 29 B atoms have only two neighbours. The learned potential's fast quench often leaves such atoms, so boron's coordination here, and the properties that depend on it, needn't be a real glass's.", "remarks": ["HSE06's highest filled and lowest empty levels at Γ, which may be a defect's, lie 5.35, 5.45, 4.75, 4.65 eV apart in the cells. It puts the six levels on each side of the gap 1.30 eV further apart, on average, than r²SCAN does.", "Tauc's line is fitted to the cells' mean r²SCAN spectrum of independent electrons, raised by that much, where α is 30,000 to 200,000 cm⁻¹. α first reaches 10,000 cm⁻¹ at 5.90 eV and 100,000 cm⁻¹ at 7.50 eV.", "The cells' own indices are 1.570, 1.508, 1.549, 1.555, and those cells' mean density is 2.714 g/cm³."]}, "run_times": ["melt and quench on the learned potential PET-MAD-S 1.6 (with VASP's single points, to correct its pressure), 6 runs (101 to 104 atoms): 4,538 to 8,718 s each on 4 vCPUs (AMD EPYC, Intel Xeon).", "r²SCAN+rVV10 relaxation in VASP, 6 runs (101 to 104 atoms): 668 to 5,391 s each on 16 vCPUs (AMD EPYC, Intel Xeon).", "r²SCAN response to a field in VASP, 4 runs (101 to 104 atoms): 979 to 2,448 s each on 16 vCPUs (AMD EPYC, Intel Xeon).", "r²SCAN response to a field in VASP (again, by damped steps, as the Born charges had missed their sum rule), 2 runs (101 to 104 atoms): 1,166 to 2,370 s each on 16 vCPUs (AMD EPYC, Intel Xeon).", "r²SCAN+rVV10 force constants in VASP, 4 runs (101 to 104 atoms): 956 to 1,632 s each on 16 vCPUs (AMD EPYC, Intel Xeon).", "r²SCAN+rVV10 elastic constants in VASP, 6 runs (101 to 104 atoms): 1,434 to 2,307 s each on 16 vCPUs (AMD EPYC, Intel Xeon).", "HSE06 levels in VASP, 4 runs (101 to 104 atoms): 176 to 245 s each on 16 vCPUs (AMD EPYC, Intel Xeon).", "r²SCAN optical spectrum in VASP, 4 runs (101 to 104 atoms): 424 to 931 s each on 16 vCPUs (AMD EPYC, Intel Xeon)."]}